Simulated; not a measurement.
{"formula": "BiSbSe3", "space_group": "Pnma", "property": "doping limits", "method": {"name": "r²SCAN+rVV10 supercells of the charged native defects, at one k-point, corrected for their size, and set against HSE06's band edges", "program": "VASP 6.6.1, with our DFT code for the band edges and the permittivity, and pydefect 0.10.1 for the correction", "known_error": "Where two crystals' limits differed by 0.75 eV or more, the one with the lower value had reached the higher measured carrier density in 26 of 26 p-type pairs, mostly against three oxides, and 36 of 47 n-type ones, and in wide gaps the limits can be too hopeful by 0.7 eV or more."}, "notes": ["A limit is the Fermi level at which the first of these native defects costs nothing, and says nothing of whether a dopant dissolves or is shallow.", "The remaining notes are on the crystal's structure and ground state.", "The ground state's band edges weren't searched for again with spin–orbit coupling, so its gap with that may be too wide. The ground state's two gaps alone don't show whether spin–orbit coupling has inverted the bands.", "Without spin–orbit coupling, the gap in r²SCAN+rVV10 of a compound of Pb, Bi or Po can be far wider than the real one, as it is in PbTe and Bi₂Te₃.", "With spin–orbit coupling a gap in r²SCAN+rVV10 is usually too narrow, unless the bands are inverted, so it needn't be nearer the real one than the gap without."], "caution": "Some of these results are doubtful; see the notes after them.", "structure": {"cell": {"a": 11.902, "b": 4.065, "c": 11.578}, "sites": [["Bi", "4c", 0.0098, 0.25, 0.1671], ["Sb", "4c", 0.3517, 0.25, 0.9546], ["Se", "4c", 0.0543, 0.25, 0.6293], ["Se", "4c", 0.2105, 0.25, 0.3049], ["Se", "4c", 0.3728, 0.25, 0.5556]], "relaxed_in": "r²SCAN+rVV10", "starting_structure": "a calculated one from the Materials Project"}, "values": {"host_band_gap_eV": 1.34, "p_type_limit_above_valence_band_eV": 0.2, "n_type_limit_below_conduction_band_eV": 0.09, "growth_for_these_limits": "the best for each doping"}, "ground_state": {"method": "r²SCAN+rVV10", "program": "our DFT code", "energy_above_hull_meV_per_atom": 5, "magnetic_order": "none"}, "notes_on_the_results": {"notes": ["The limits are from vacancies of Bi, Sb and Se; interstitial Bi, Sb and Se; the antisites Se on Bi, Se on Sb, Bi on Sb, Sb on Bi, Bi on Se and Sb on Se. Net charges are in brackets, with any spin. With its electrons paired, each is taken at its usual charges. Unpaired electrons are tried where one of those states has a level for them. A listed state needn't be the defect's stable one anywhere in the gap, and at a high charge may include carriers that the host traps beside it. The supercell has 60 atoms, and its images lie 11.6 Å apart. There, at one mean-value k-point, away from Γ, VASP relaxed 41 defect structures with PBEsol, and then, with r²SCAN+rVV10, each defect's best at each charge that it held. A relaxation stops, often at its first step in the second functional, once it is predicted to gain under 4 meV more in the first or 8 meV in the second, and that gain is counted. One that runs out of steps may have up to 50 meV left. The size correction (after Kumagai and Oba) uses a static permittivity of 16 to 128 by axis.", "Aligned by the mean electrostatic potential, HSE06's valence-band top lies 0.18 eV below r²SCAN+rVV10's, and its conduction-band bottom 0.10 eV above r²SCAN+rVV10's, whose gap is 1.06 eV with the supercell's settings. These values leave out spin–orbit coupling, which narrows the ground state's gap by 0.29 eV. The chemical potentials are bounded by the crystal's competing phases, calculated in our DFT code with r²SCAN+rVV10 at 0 K. Any lower form of its own formula is ignored. These energies put the crystal 5 meV per atom above its competing phases of other formulas, which is within the functional's error, so it is taken as level with them, which narrows the chemical potentials' range or fixes them.", "p-type limit: 0.20 eV, counted from the valence-band top into the gap. With the Fermi level there, the Se vacancy (2+) costs nothing. By HSE06's edges that is too near the edge to tell whether p-type doping is hindered. This is with chemical potentials, counted from the elements at 0 K, of −1.10 eV for Bi, −0.72 eV for Sb and 0.00 eV for Se, in equilibrium with elemental Se, solid Bi₂Se₃ from the Materials Project and solid Sb₂Se₃ from the Materials Project.", "In that growth, with the Fermi level at the valence-band top, the formation energies, in the order in which the donors would pin it, are −0.40 eV for the Se vacancy (2+), −0.81 eV for interstitial Sb (5+), −0.20 eV for interstitial Sb (3+), 0.17 eV for interstitial Bi (3+), 0.15 eV for Se on Bi (+), 0.21 eV for Se on Sb (+), 1.30 eV for interstitial Sb (2+, spin 1/2) and 1.60 eV for interstitial Bi (2+, spin 1/2). Around the Se vacancy (2+), its 2 nearest Sb (at first 2.77 Å away) move about 0.3 Å outwards, and its nearest Bi (at first 2.87 Å away) moves about 0.4 Å outwards.", "n-type limit: 0.09 eV, counted from the conduction-band bottom into the gap. With the Fermi level there, the Bi vacancy (3−) costs nothing. By HSE06's edges that is too near the edge to tell whether n-type doping is hindered. This is with chemical potentials, counted from the elements at 0 K, of −0.37 eV for Bi, 0.00 eV for Sb and −0.48 eV for Se, in equilibrium with elemental Sb, solid Bi₂Se₃ from the Materials Project and solid Sb₂Se₃ from the Materials Project.", "In that growth, with the Fermi level at the conduction-band bottom, the formation energies, in the order in which the acceptors would pin it, are −0.27 eV for the Bi vacancy (3−), −0.10 eV for the Sb vacancy (3−), 0.27 eV for Sb on Se (−), 0.81 eV for the Se vacancy (2−), 1.01 eV for the Bi vacancy (2−, spin 1/2), 1.06 eV for the Sb vacancy (2−, spin 1/2), 1.20 eV for interstitial Se (2−), 0.79 eV for Bi on Se (−) and 1.90 eV for interstitial Se (−, spin 1/2). Around the Bi vacancy (3−), its 6 nearest Se (at first 2.78 to 3.20 Å away) move by up to 0.3 Å outwards and 0.2 Å inwards.", "Interstitial Bi (5+), interstitial Bi (4+), interstitial Sb (4+), Bi on Sb (2+), Bi on Sb (+), Sb on Bi (2+) and Sb on Bi (+) are left out, since each doesn't hold that charge here, and takes electrons from the valence band or from distant atoms. The Se vacancy (−) is left out, since it doesn't hold that charge here, and gives electrons to the conduction band or to distant atoms. Whether a defect holds a charge was tested only in PBEsol or r²SCAN, so a state that is left out might be held with the Fermi level between r²SCAN's band edge and HSE06's. The n-type limit lies beyond r²SCAN's own band edge, so such a state could pin the Fermi level sooner. A hole or an electron in a wide orbital that is made of a band's own states is taken to move with that band's edge from r²SCAN to HSE06. The formation energies above include that change, which is 0.10 eV for interstitial Bi (2+, spin 1/2), 0.10 eV for interstitial Sb (2+, spin 1/2), 0.18 eV for the Bi vacancy (2−, spin 1/2) and 0.18 eV for the Sb vacancy (2−, spin 1/2)."]}, "run_times": {"this_property": ["Our DFT code, r²SCAN single point (20 atoms, 20 k-points): 20 s on 4 vCPUs (Intel Xeon 6975P-C).", "Our DFT code, r²SCAN single point (20 atoms, 84 k-points): 15 s on 16 vCPUs (AMD EPYC).", "Our DFT code, r²SCAN single point with band energies, 3 runs (20 atoms, 20 k-points): from 13 s (bands at 22 k-points) to 21 s (bands at 54 k-points) on 16 vCPUs (AMD EPYC), summing to 50 s.", "Our DFT code, r²SCAN single point with band energies, 3 runs (20 atoms): from 18 s (20 k-points, bands at 10 k-points) to 28 s (32 k-points, bands at 4 k-points) on 4 vCPUs, summing to 72 s.", "Our DFT code, HSE06 single point with band energies (20 atoms, 32 k-points, bands at 3 k-points): 4.4 min on 32 vCPUs (AMD EPYC).", "Our DFT code, r²SCAN DFPT Γ-point phonons, permittivity and Born charges with their ground state (20 atoms, 40 k-points, further k-points of its own for the field's response): 49 min on 4 vCPUs (AMD EPYC 7R43).", "pydefect, finite-size charge corrections, 58 runs: 2 to 5 s each on 4 vCPUs, summing to 3.1 min.", "Its runs, timed or not, include those on the perfect crystal, and any on an element, but not those behind its hull of competing phases."]}}